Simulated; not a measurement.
{"formula": "Ca3Pt7B2", "space_group": "R-3m", "property": "electric field gradients and quadrupole couplings", "method": {"name": "r²SCAN", "program": "dft", "known_error": "These runs use's own PAW data, which differ from the ground state's."}, "notes": ["The gradients are for atoms at rest. Vzz is the tensor's principal value of largest size. A coupling is the size of eQVzz/h, for the isotope's tabulated quadrupole moment Q (Stone, IAEA, INDC(NDS)-0833, 2021). A site's number counts its element's sites in the structure's order.", "Spin–orbit coupling is left out, which can move the gradients at and beside Pt. In our tests it moved some heavy elements' by next to nothing, and Bi's in Bi₂Se₃ by over half."], "caution": "Some of these results are doubtful; see the notes after them.", "structure": {"cell": {"a": 5.49, "c": 22.737}, "sites": [["Ca", "3a", 0, 0, 0], ["Ca", "6c", 0, 0, 0.144], ["Pt", "3b", 0, 0, 0.5], ["Pt", "18h", 0.1656, 0.8344, 0.3992], ["B", "6c", 0, 0, 0.3316]], "relaxed_in": "r²SCAN", "starting_structure": "a calculated one, made by putting other elements into a structure from the Materials Project or the Crystallography Open Database and relaxing it with the learned potential PET-OMat"}, "values": {"sites": {"Ca1": {"Vzz_1e21_V_per_m2": 3.11, "asymmetry": 0.0, "isotope": "43Ca", "quadrupole_coupling_size_MHz": 3.06, "highest_NQR_line_MHz": 0.656}, "Ca2": {"Vzz_1e21_V_per_m2": -0.16, "asymmetry": 0.0, "isotope": "43Ca", "quadrupole_coupling_size_MHz": 0.159, "highest_NQR_line_MHz": 0.034}, "Pt1": {"Vzz_1e21_V_per_m2": -25.1, "asymmetry": 0.0, "Vzz_axis": "along c"}, "Pt2": {"Vzz_1e21_V_per_m2": -21.2, "asymmetry": 0.34, "Vzz_axis": "at 29° to its shortest bond (to B)"}, "B": {"Vzz_1e21_V_per_m2": -0.22, "asymmetry": 0.0, "isotope": "11B", "quadrupole_coupling_size_MHz": 0.215, "highest_NQR_line_MHz": 0.108}}}, "ground_state": {"method": "r²SCAN", "program": "dft", "energy_above_hull_meV_per_atom": 0, "magnetic_order": "none"}, "notes_on_the_results": {"notes": ["By Löwdin's projections in the DFT code, Pt1's d orbitals hold 9.09 electrons, and dxy + dx²−y² − (dxz + dyz)/2 − dz² is +0.13, with z along the axis of Vzz; Pt2's d orbitals hold 8.92 electrons, and dxy + dx²−y² − (dxz + dyz)/2 − dz² is +0.18, with z along the axis of Vzz. These counts move charge from anions to cations, so they compare only between sites with like neighbours, and to about 0.03 electron. A positive imbalance makes Vzz more positive, but uneven p orbitals, which aren't counted, often outweigh it.", "The gradient at Pt1 and Pt2 is what is left of large parts that cancel.", "At Ca1, Ca2 and B, a coarser mesh of k-points may change the gradient by up to a quarter, or by 0.04 × 10²¹ V/m² where it is small.", "We haven't compared a gradient at Pt1 and Pt2 with measurement, so the known error doesn't cover it."]}, "run_times": {"this_property": ["r²SCAN single point with electric field gradients (12 atoms, 1,323 k-points): 61 s on 4 vCPUs (Intel Xeon).", "r²SCAN single point with electric field gradients on a coarser k-mesh as a check (12 atoms, 500 k-points): 26 s on 4 vCPUs (Intel Xeon).", "r²SCAN single point (12 atoms, 500 k-points): 23 s on 4 vCPUs (AMD EPYC).", "Together these used 7.3 vCPU-minutes."]}}